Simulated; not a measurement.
{"formula": "C28H22Cl2CuN6O2S2", "space_group": "P-1", "property": "refractive index and optical absorption", "method": {"name": "r²SCAN+rVV10 by independent particles, moved to HSE06's gap, without excitons, local fields, phonons or spin–orbit coupling", "program": "dft", "known_error": "We have no test on magnets, and in our tests on 54 other crystals with direct gaps over 1.2 eV, it missed the refractive index measured below the gap by 3% on average."}, "notes": ["In a magnet one shift for all transitions is crude, and those within an ion's own shell, which colour many such crystals, are missing. Local fields, which are strong in a molecule or a molecular ion, would lower the index most along its bonds, and can halve the birefringence, though they hardly changed a carbonate's.", "The onsets share the error of HSE06's gap. In our tests on nine magnetic oxides of copper, HSE06's gap was always wider than the measured one, by 1.4 eV on average.", "Coordinates of k are in the reciprocal axes of the conventional cell.", "The remaining notes are on the crystal's structure and ground state.", "r²SCAN binds monovalent Cu in halides too weakly against divalent Cu and the metal, by 0.3 to 0.5 eV for each Cu atom in our tests against measurement. So it makes the real CuCl, CuBr and CuI unstable, and halides with less Cu too stable.", "Without a U, the gap in r²SCAN+rVV10 of a compound with moments on an open d shell can be several times too narrow.", "r²SCAN+rVV10 can choose the wrong magnetic order, or give one to a crystal that really has none."], "caution": "The crystal's structure or ground state is in some doubt; see the notes after the results.", "structure": {"cell": {"a": 8.006, "b": 8.361, "c": 10.792, "alpha": 77.99, "beta": 75.22, "gamma": 72.41}, "sites": [["Cu", "1a", 0, 0, 0], ["C", "2i", 0.006, 0.7211, 0.6986], ["C", "2i", 0.0621, 0.2607, 0.516], ["C", "2i", 0.0899, 0.7047, 0.8813], ["C", "2i", 0.0911, 0.1877, 0.4045], ["C", "2i", 0.1538, 0.1764, 0.6137], ["C", "2i", 0.2034, 0.6347, 0.0603], ["C", "2i", 0.2151, 0.0304, 0.3906], ["C", "2i", 0.2454, 0.651, 0.1743], ["C", "2i", 0.2756, 0.0193, 0.6], ["C", "2i", 0.3074, 0.9473, 0.4883], ["C", "2i", 0.3452, 0.5108, 0.2414], ["C", "2i", 0.3632, 0.344, 0.078], ["C", "2i", 0.3889, 0.5187, 0.3662], ["C", "2i", 0.4051, 0.3561, 0.1903], ["O", "2i", 0.0924, 0.5663, 0.6968], ["N", "2i", 0, 0.1963, 0.2054], ["N", "2i", 0.1055, 0.7578, 0.9849], ["N", "2i", 0.2625, 0.4824, 0.0159], ["H", "2i", 0.033, 0.6169, 0.4748], ["H", "2i", 0.1326, 0.2323, 0.7003], ["H", "2i", 0.1969, 0.7737, 0.2074], ["H", "2i", 0.2397, 0.978, 0.3018], ["H", "2i", 0.3457, 0.9563, 0.6775], ["H", "2i", 0.3384, 0.6463, 0.3919], ["H", "2i", 0.3291, 0.4337, 0.4445], ["H", "2i", 0.407, 0.8273, 0.4768], ["H", "2i", 0.4039, 0.228, 0.0355], ["H", "2i", 0.4664, 0.5226, 0.6398], ["H", "2i", 0.4848, 0.2438, 0.2391], ["S", "2i", 0.197, 0.4907, 0.8663], ["Cl", "2i", 0.2799, 0.0397, 0.9269]], "relaxed_in": "r²SCAN+rVV10", "starting_structure": "a measured one from the Crystallography Open Database"}, "values": {"refractive_index_at_long_wavelengths": 1.87, "electronic_permittivity": 3.49, "refractive_index_at_589_nm": 1.93, "refractive_index_at_589_nm_by_polarisation": {"at 35° from a": 1.6, "at 30° from b": 1.92, "at 31° from c": 2.21}, "birefringence_at_long_wavelengths": 0.533, "birefringence_at_589_nm": 0.604, "abbe_number": 19, "onset_of_direct_absorption_at_1_per_μm_eV": 3.51, "onset_above_band_gap_eV": 0.19, "onset_of_direct_absorption_at_10_per_μm_eV": 4.39, "direct_absorption_at_589_nm_per_μm": 0, "efficiency_of_an_ideal_solar_cell_0.5_μm_thick_by_direct_absorption_percent": 1.1}, "ground_state": {"method": "r²SCAN+rVV10", "program": "dft", "energy_above_hull_meV_per_atom": 239, "magnetic_order": "ferromagnetic", "kind_of_order_is_decided_in_this_method": false}, "notes_on_the_results": {"notes": ["Every transition is moved up by 1.34 eV, which makes the least direct gap 3.34 eV, as in HSE06. The band gap in HSE06 is 3.32 eV, and without a phonon or the flip of a spin nothing is absorbed between the two.", "The transition across r²SCAN+rVV10's least direct gap, at the zone-boundary point k = (0, 0, 0.5), is forbidden or nearly so: its Kane energy 2|p|²/m is under 0.01 eV. The first transition at that point whose mean Kane energy is 1 eV or more lies 1.18 eV higher.", "Some polarisation reaches 1 per μm at 3.37 eV, and at 4.47 eV all of them do, a spread of 1.10 eV. The first polarisation lies at 41° from a and the last at 50° from b, 37° apart. In between, the strongest absorption falls back to 0.91 per μm, at 3.82 eV.", "Up to 10 eV, the mean ε₂, smoothed by 0.1 eV, has 5 peaks, of which the lowest in energy and the most prominent are 4.5 at 4.6 eV, 3.7 at 5.1 eV, 4.0 at 6.8 eV and 2.8 at 8.5 eV.", "The remaining notes are on the crystal's structure and ground state.", "Its volume ends 6% smaller than in the measured structure from which it began. The calculation leaves out thermal and zero-point expansion.", "The magnetic order is undecided, since the lowest states are too close to rank with confidence. The spins lie 8.0 Å or more apart and hardly couple, so they would be paramagnetic at all but the lowest temperatures.", "The gap depends on the order: in r²SCAN+rVV10 and on the same k-points, another state, with opposed spins and no net moment, has a gap that is 0.07 eV wider."]}, "run_times": {"this_property": ["HSE06 single point with band energies (63 atoms, 12 k-points, bands at 8 k-points, spin-polarised): 59 s on 32 vCPUs (AMD EPYC).", "r²SCAN+rVV10 single point with independent-particle optics (63 atoms, 80 k-points, 268 bands, k·p interpolation between the k-points, spin-polarised): 7.0 min on 16 vCPUs (Intel Xeon).", "r²SCAN+rVV10 single point with independent-particle optics (63 atoms, 80 k-points, 1 k-point for the optics, 83 empty bands, spin-polarised): 5.4 min on 16 vCPUs (Intel Xeon).", "Together these used 3.8 vCPU-hours."]}}